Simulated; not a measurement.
{"material": "amorphous SiO₂/largely crystalline HfO₂ with an oxide layer of 75% Sn and 25% Ge", "family": "dipole layers between amorphous silica and largely crystalline hafnia", "design": {"dopant": "Sn", "codopant": "Ge", "share": 25}, "added_cations_1e14_per_cm2": {"Ge": 1.81, "Sn": 5.44}, "method": "Learned potentials made this structure. NEP89 quenched the two films, and PET-MAD relaxed them, and then, with every mass set to 25 u, melted the middle of the stack at 5000 K, held it at 3200 K for 4.5 ps, cooled it to 1400 K in 9 ps and then to 100 K, and relaxed it. r²SCAN at 500 eV (PAW, Γ point, dipole correction) then relaxed it for up to 12 steps, towards 0.12 eV/Å. Atoms tagged 0 stayed where the potentials put them, and those tagged 2 moved as one body. The undoped stacks' and crystalline oxides' values were calculated beforehand in the DFT code, with the same PAW files. A threshold shift is the vacuum step of a blank, which is the same stack with a layer of HfO₂, less this stack's.", "check_against_measurements": "This method missed its check: for six elements, differences between mean shifts were 0.32 V off, where 0.25 was allowed and predicting no change gives 0.44. That supports a large change's direction, and not its size. The other quantities are unchecked. No measured shift was compared for Ge. No measured shift was compared for Sn.", "limits": "There is no silicon channel, gate metal or fixed charge, and the layer was put at the interface by hand. The potentials have no explicit long-range electrostatics. PET-MAD's energies favour large dipoles more than r²SCAN's do, so it probably exaggerates differences between layers. The slab's free faces can set its gap. The melt's height is fixed by an assumed volume for each oxide, which the added thickness mostly repeats.", "note": "This is one small glass. Its step scatters from glass to glass by 0.6 to 1.2 V, depending on the layer, so only the mean of many is a prediction. A state's shares are as the DFT code divides it among the atoms, and another division would give other shares.", "zero_of_the_shifts": "The blank only adds HfO₂ to HfO₂, which should shift nothing, yet its vacuum step lies 0.26 ± 0.05 V from that of the stack with no layer, for an unknown cause. So the zero of these shifts is unsure by about that much, and those from the blank were mostly more negative than the measured ones.", "threshold_shift_of_all_cells_V": {"mean": 0.03, "standard_error": 0.074, "cells": 123, "mean_from_the_stack_with_no_layer": 0.295}, "r2SCAN": {"vacuum_step_hafnia_less_silica_eV": -0.34, "slab_gap_eV": 1.543, "highest_filled_state_shares": {"O": 0.96, "Si": 0.0, "Hf": 0.04, "Sn": 0.0, "Ge": 0.0}, "lowest_empty_state_shares": {"O": 0.55, "Si": 0.05, "Hf": 0.0, "Sn": 0.38, "Ge": 0.02}, "threshold_shift_V": -2.046, "largest_force_left_eV_per_angstrom": 0.102, "dopants": {"Ge": {"effective_coordination_number": 4.36, "oxygen_bond_angstrom": 1.797, "share_of_its_oxygens_on_Si": 0.12, "share_of_its_oxygens_on_Hf": 0.62}, "Sn": {"effective_coordination_number": 4.97, "oxygen_bond_angstrom": 2.034, "share_of_its_oxygens_on_Si": 0.5, "share_of_its_oxygens_on_Hf": 0.46}}, "Si_O_Si_bridges": 40, "oxygens_on_one_Si": 16, "O_O_bonds": 0}, "structure_from_the_learned_potentials": {"cell_angstrom": [10.5, 10.5, 29.0], "elements": "O Si Si Si O O O Si O O O Si Si O Si O Si Si Si O Si O O Si O O O Si Si O O O O O Si O O Si O O Si O O O O Si O O Si O O O O Si O Si O O O Si Si O O Si O O O O O O O O Hf O O Hf O O O O Hf O O Hf Hf O Hf O O O Hf O Hf O O O O O Hf O Hf O O O Hf O O Hf O O Hf Hf O O Hf O O O O Hf Hf O O O O Hf O Hf O O Hf O O O Hf O O O Hf O Hf O O Hf O Sn O O O O O Sn Ge Sn O O O Sn O Sn O O O Sn Ge O O O", "tags": "111000111110010001101110010110011100010110000011001010110000011100100001212122111212211222111112212121112212111121222211221111222212112222221121111111111111111111111111", "positions_angstrom": [[3.654, 4.073, 12.407], [4.361, 4.508, 11.069], [6.634, 7.053, 9.041], [1.159, 3.825, 5.852], [6.919, 7.622, 5.867], [6.469, 1.469, 6.089], [10.33, 4.348, 9.876], [10.103, 4.864, 11.424], [0.806, 0.564, 14.289], [7.288, 0.886, 11.027], [1.727, 10.263, 10.313], [8.874, 3.632, 6.177], [10.361, 4.846, 8.352], [8.535, 0.714, 15.607], [3.841, 4.795, 5.655], [1.033, 4.197, 7.438], [7.846, 0.888, 6.766], [8.225, 1.338, 9.752], [3.326, 10.07, 10.068], [4.77, 3.497, 5.256], [7.472, 4.247, 10.468], [9.771, 0.864, 9.953], [1.671, 6.652, 13.278], [8.081, 8.376, 6.751], [1.217, 0.791, 8.088], [8.508, 4.455, 11.673], [1.856, 8.238, 7.269], [4.377, 7.114, 14.411], [0.488, 10.49, 9.282], [8.982, 2.022, 6.47], [10.392, 9.069, 8.721], [5.95, 3.764, 11.201], [3.67, 8.694, 10.851], [6.052, 7.796, 10.376], [2.26, 1.358, 6.986], [3.602, 4.779, 7.254], [3.718, 9.927, 8.479], [1.612, 1.624, 15.2], [2.317, 4.683, 5.063], [7.927, 2.943, 9.631], [9.614, 5.176, 15.462], [7.567, 8.204, 8.31], [1.594, 2.268, 5.837], [10.159, 4.002, 5.225], [4.715, 6.122, 5.334], [6.066, 3.047, 6.14], [4.282, 6.044, 10.668], [4.17, 0.822, 10.677], [0.318, 7.854, 7.745], [0.245, 6.421, 8.518], [10.156, 6.487, 11.612], [8.157, 9.908, 6.21], [0.66, 4.123, 12.364], [4.162, 3.597, 8.197], [0.484, 5.174, 16.326], [4.686, 7.52, 11.234], [7.372, 3.883, 5.615], [3.384, 2.216, 7.798], [7.768, 0.681, 8.352], [3.17, 9.232, 7.102], [5.41, 7.195, 6.344], [3.884, 3.729, 9.756], [7.215, 5.599, 9.613], [0.09, 7.033, 13.108], [5.585, 6.609, 7.859], [2.811, 0.039, 6.209], [9.772, 6.073, 14.137], [9.612, 7.793, 6.624], [8.996, 4.578, 7.5], [4.389, 8.449, 6.412], [5.712, 3.369, 7.711], [4.702, 7.327, 12.82], [4.364, 10.444, 23.508], [3.473, 5.76, 14.896], [5.837, 10.445, 22.123], [3.358, 10.463, 19.846], [3.072, 8.701, 23.88], [8.357, 6.943, 21.929], [9.62, 1.708, 20.088], [7.191, 8.609, 20.366], [5.834, 1.722, 18.541], [8.36, 3.444, 21.93], [0.487, 6.926, 18.759], [4.365, 3.444, 23.511], [6.949, 5.197, 22.415], [2.812, 8.185, 17.841], [7.058, 7.166, 16.459], [5.832, 6.945, 22.121], [0.266, 1.694, 23.931], [0.265, 8.695, 23.934], [8.539, 10.388, 19.786], [9.232, 3.642, 15.027], [8.5, 3.389, 19.735], [8.356, 5.735, 16.274], [1.949, 5.207, 20.298], [3.111, 10.445, 21.923], [5.512, 8.693, 23.936], [1.966, 8.793, 20.243], [9.616, 3.444, 23.512], [5.802, 6.637, 15.009], [1.698, 5.199, 22.409], [7.552, 2.851, 17.899], [4.801, 3.578, 15.314], [4.792, 3.478, 18.1], [1.702, 1.696, 22.408], [0.581, 6.948, 22.118], [4.507, 5.58, 20.031], [6.952, 1.694, 22.416], [3.72, 8.435, 15.031], [1.869, 1.381, 20.349], [3.726, 9.498, 16.729], [9.064, 6.909, 19.914], [5.836, 3.445, 22.124], [7.787, 7.211, 18.412], [1.701, 8.697, 22.407], [0.586, 10.446, 22.118], [0.263, 5.196, 23.934], [5.51, 5.196, 23.937], [9.778, 5.002, 19.781], [3.523, 3.774, 19.784], [9.614, 6.945, 23.511], [8.363, 10.438, 21.931], [4.524, 8.278, 19.85], [2.078, 3.032, 14.583], [8.182, 8.836, 15.77], [0.735, 1.631, 18.721], [3.109, 3.447, 21.927], [9.619, 10.442, 23.51], [8.323, 5.197, 23.885], [8.326, 1.697, 23.886], [0.765, 8.925, 18.318], [3.069, 5.201, 23.88], [4.377, 1.854, 20.01], [7.254, 5.326, 20.28], [6.95, 8.695, 22.414], [3.105, 6.954, 21.925], [0.584, 3.447, 22.119], [3.073, 1.698, 23.88], [4.362, 6.946, 23.509], [5.513, 1.694, 23.937], [2.946, 6.995, 19.636], [5.269, 1.35, 13.531], [8.323, 8.694, 23.887], [6.017, 6.936, 19.607], [4.635, 0.08, 18.246], [2.138, 4.73, 13.587], [5.94, 1.182, 16.223], [1.976, 3.26, 18.552], [5.536, 6.331, 17.622], [9.791, 8.79, 19.928], [7.324, 0.128, 18.14], [4.345, 4.955, 16.718], [7.137, 10.219, 16.424], [10.008, 9.682, 14.999], [0.656, 1.805, 16.508], [3.203, 0.974, 15.598], [0.587, 8.84, 16.356], [9.054, 2.431, 16.528], [2.101, 0.088, 18.172], [5.606, 1.644, 11.661], [7.067, 1.726, 20.227], [2.874, 5.526, 17.964], [9.953, 3.267, 18.132], [0.842, 4.958, 18.304], [4.743, 1.884, 15.122], [5.801, 9.012, 16.519], [9.957, 0.056, 18.239], [10.167, 8.566, 13.365]]}, "structure_after_r2SCAN": {"cell_angstrom": [10.5, 10.5, 29.0], "elements": "O Si Si Si O O O Si O O O Si Si O Si O Si Si Si O Si O O Si O O O Si Si O O O O O Si O O Si O O Si O O O O Si O O Si O O O O Si O Si O O O Si Si O O Si O O O O O O O O Hf O O Hf O O O O Hf O O Hf Hf O Hf O O O Hf O Hf O O O O O Hf O Hf O O O Hf O O Hf O O Hf Hf O O Hf O O O O Hf Hf O O O O Hf O Hf O O Hf O O O Hf O O O Hf O Hf O O Hf O Sn O O O O O Sn Ge Sn O O O Sn O Sn O O O Sn Ge O O O", "tags": "111000111110010001101110010110011100010110000011001010110000011100100001212122111212211222111112212121112212111121222211221111222212112222221121111111111111111111111111", "positions_angstrom": [[3.759, 4.143, 12.374], [4.42, 4.566, 11.027], [6.661, 7.045, 9.022], [1.159, 3.825, 5.852], [6.919, 7.622, 5.867], [6.469, 1.469, 6.089], [10.399, 4.302, 9.856], [10.21, 4.847, 11.403], [1.262, 0.488, 14.083], [7.294, 0.906, 10.974], [1.745, 10.221, 10.306], [8.874, 3.632, 6.177], [10.361, 4.846, 8.352], [8.972, 0.702, 15.394], [3.841, 4.795, 5.655], [1.033, 4.197, 7.438], [7.846, 0.888, 6.766], [8.259, 1.349, 9.735], [3.349, 10.069, 10.078], [4.77, 3.497, 5.256], [7.552, 4.274, 10.445], [9.796, 0.864, 9.948], [1.856, 6.646, 13.145], [8.081, 8.376, 6.751], [1.217, 0.791, 8.088], [8.596, 4.489, 11.642], [1.856, 8.238, 7.269], [4.648, 7.04, 14.332], [0.505, 10.48, 9.287], [8.982, 2.022, 6.47], [10.392, 9.069, 8.721], [6.02, 3.824, 11.125], [3.758, 8.73, 10.898], [6.116, 7.818, 10.338], [2.26, 1.358, 6.986], [3.602, 4.779, 7.254], [3.718, 9.927, 8.479], [2.029, 1.556, 15.01], [2.317, 4.683, 5.063], [7.989, 2.96, 9.608], [9.93, 5.155, 15.24], [7.567, 8.204, 8.31], [1.594, 2.268, 5.837], [10.159, 4.002, 5.225], [4.715, 6.122, 5.334], [6.066, 3.047, 6.14], [4.313, 6.09, 10.577], [4.16, 0.866, 10.632], [0.318, 7.854, 7.745], [0.245, 6.421, 8.518], [10.317, 6.476, 11.479], [8.157, 9.908, 6.21], [0.758, 4.143, 12.382], [4.162, 3.597, 8.197], [0.93, 5.131, 15.911], [4.771, 7.528, 11.201], [7.372, 3.883, 5.615], [3.384, 2.216, 7.798], [7.768, 0.681, 8.352], [3.17, 9.232, 7.102], [5.41, 7.195, 6.344], [3.913, 3.737, 9.753], [7.291, 5.618, 9.578], [0.296, 7.06, 12.942], [5.585, 6.609, 7.859], [2.811, 0.039, 6.209], [9.91, 6.176, 13.995], [9.612, 7.793, 6.624], [8.996, 4.578, 7.5], [4.389, 8.449, 6.412], [5.712, 3.369, 7.711], [4.989, 7.23, 12.748], [4.917, 10.47, 23.283], [3.707, 5.742, 14.787], [6.389, 10.471, 21.898], [3.855, 10.483, 19.633], [3.624, 8.728, 23.655], [8.909, 6.969, 21.704], [10.14, 1.757, 19.843], [7.719, 8.649, 20.141], [6.333, 1.735, 18.334], [8.912, 3.47, 21.705], [0.923, 6.915, 18.438], [4.917, 3.471, 23.286], [7.501, 5.223, 22.189], [3.286, 8.199, 17.65], [7.51, 7.159, 16.31], [6.384, 6.972, 21.896], [0.818, 1.72, 23.706], [0.817, 8.722, 23.708], [9.036, 10.397, 19.565], [9.557, 3.625, 14.801], [9.022, 3.432, 19.512], [8.755, 5.65, 16.198], [2.466, 5.229, 20.059], [3.663, 10.472, 21.697], [6.065, 8.719, 23.711], [2.467, 8.802, 20.02], [10.169, 3.47, 23.286], [6.027, 6.466, 15.021], [2.25, 5.225, 22.184], [8.049, 2.846, 17.685], [5.233, 3.603, 15.12], [5.302, 3.515, 17.874], [2.254, 1.723, 22.182], [1.133, 6.974, 21.893], [5.018, 5.58, 19.826], [7.504, 1.721, 22.191], [4.088, 8.423, 14.885], [2.404, 1.443, 20.108], [4.175, 9.522, 16.554], [9.578, 6.906, 19.678], [6.389, 3.472, 21.899], [8.276, 7.281, 18.184], [2.253, 8.723, 22.181], [1.138, 10.472, 21.892], [0.815, 5.222, 23.708], [6.062, 5.222, 23.712], [10.323, 5.01, 19.541], [4.02, 3.788, 19.556], [10.167, 6.971, 23.285], [8.915, 10.465, 21.705], [5.027, 8.298, 19.647], [2.482, 2.959, 14.405], [8.614, 8.811, 15.566], [1.231, 1.66, 18.504], [3.661, 3.473, 21.702], [10.172, 10.469, 23.285], [8.875, 5.223, 23.659], [8.878, 1.723, 23.66], [1.24, 8.935, 18.111], [3.621, 5.227, 23.655], [4.897, 1.878, 19.786], [7.811, 5.359, 20.046], [7.502, 8.721, 22.189], [3.657, 6.98, 21.699], [1.136, 3.473, 21.893], [3.625, 1.724, 23.654], [4.914, 6.973, 23.284], [6.065, 1.721, 23.711], [3.466, 7.004, 19.426], [5.5, 1.314, 13.408], [8.875, 8.72, 23.662], [6.521, 6.972, 19.448], [5.134, 0.078, 18.05], [2.267, 4.749, 13.633], [6.383, 1.202, 16.024], [2.474, 3.286, 18.276], [6.028, 6.373, 17.517], [10.303, 8.786, 19.709], [7.801, 0.125, 17.914], [4.879, 5.017, 16.507], [7.574, 10.212, 16.208], [10.424, 9.668, 14.814], [1.052, 1.75, 16.293], [3.606, 0.964, 15.474], [1.034, 8.829, 16.144], [9.506, 2.412, 16.318], [2.58, 0.095, 17.955], [5.623, 1.702, 11.556], [7.595, 1.735, 20.002], [3.364, 5.563, 17.709], [10.449, 3.323, 17.863], [1.352, 4.976, 17.986], [5.118, 1.912, 15.008], [6.244, 9.006, 16.268], [10.442, 0.07, 18.037], [10.433, 8.612, 13.145]]}, "run_times": ["melt and quench of 2 cells with the learned potential PET-MAD, 64 runs (168 atoms): 3,478 to 8,667 s each on 4 vCPUs (AMD EPYC).", "r²SCAN relaxation, 128 runs (168 atoms): 98 to 833 s each on 16 vCPUs (AMD EPYC, Intel Xeon).", "HSE06 single point, 4 runs (168 atoms): 520 to 907 s each on 16 vCPUs (AMD EPYC, Intel Xeon)."]}